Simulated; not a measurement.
{"formula": "Fe5Ga3Si2", "space_group": "Cmcm", "property": "altermagnetism and spin splitting", "method": {"name": "r²SCAN", "program": "dft", "known_error": "Its classing of a given order agreed with a second analysis for all 137 antiferromagnets in our tests, so it is as sure as the calculated order and structure."}, "notes": ["In the calculated order, spins are parallel out to 2.54 Å, and opposed in all of the Fe3–Fe3 pairs at 3.32 Å and in none of the Fe2–Fe3 pairs at 3.46 Å. An element's sites are numbered as they come in the structure. The real crystal's pattern can be another.", "The remaining notes are on the crystal's structure and ground state.", "r²SCAN puts the magnetic metals Cr, Fe and Co too low in energy beside many of their compounds, so one that has been made can seem unstable, most of all where that element is among its competing phases.", "r²SCAN can give a metal moments that are too large, or that the real one lacks, and can choose the wrong order."], "structure": {"cell": {"a": 3.947, "b": 11.733, "c": 11.377}, "sites": [["Fe", "4c", 0, 0.3409, 0.25], ["Fe", "8f", 0, 0.1536, 0.1419], ["Fe", "8f", 0, 0.4695, 0.6425], ["Ga", "4a", 0, 0, 0], ["Ga", "8f", 0, 0.3299, 0.0232], ["Si", "4c", 0, 0.7215, 0.25], ["Si", "4c", 0, 0.9591, 0.25]], "relaxed_in": "r²SCAN", "starting_structure": "a guess, made by putting other elements into a known structure and scaling its cell"}, "values": {"is_altermagnet": false, "largest_spin_moment_within_a_sphere_μB": 2.44, "best_other_order_less_best_altermagnet_meV_per_magnetic_atom": -83}, "ground_state": {"method": "r²SCAN", "program": "dft", "energy_above_hull_meV_per_atom": 54, "magnetic_order": "antiferromagnetic"}, "notes_on_the_results": {"notes": ["It isn't an altermagnet, since an inversion takes one spin's atoms to the other's, which makes the two spins' bands the same at every k-point. Of the orders that were searched, the best altermagnet lies 83 meV per Fe higher. That compares the best order of each sort on the structure and k-points of the search's rougher runs, and so leaves out what each gains by relaxing."]}}